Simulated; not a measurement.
{"formula": "Y2NiPtGa4", "space_group": "Amm2", "property": "Bader charges", "method": {"name": "r²SCAN, with Bader's analysis of the density", "program": "our DFT code", "known_error": "In our tests on over 100 crystals, our DFT code's and VASP's mean charges of an element differed by 0.01 e in the median, and by about 0.3 e at most, in perchlorates, where our DFT code's match a calculation with all the electrons."}, "notes": ["Sites are numbered by element in the order of the structure's list, and are given only where an element's atoms differ by 0.05 e or more.", "A Bader charge is not an oxidation state: in a salt it's usually smaller, and in an alloy it also counts how the atoms share the space.", "Our own script averages the atoms' charges, and gives any maximum of the density on a bond between two like atoms of a non-metal or metalloid to those atoms.", "Electrons between the atoms, as in an electride, count as an atom's unless the density has a maximum there.", "The values leave out spin–orbit coupling."], "structure": {"cell": {"a": 6.637, "b": 4.238, "c": 10.105}, "sites": [["Y", "2a", 0, 0, 0], ["Y", "2b", 0.5, 0, 0.1576], ["Ni", "2a", 0, 0, 0.2841], ["Pt", "2b", 0.5, 0, 0.8712], ["Ga", "4c", 0.1886, 0, 0.7134], ["Ga", "4c", 0.2953, 0, 0.4384]], "relaxed_in": "r²SCAN", "starting_structure": "a calculated one from the Open Quantum Materials Database"}, "values": {"mean_charges_e": {"Y": 1.67, "Ni": -0.83, "Pt": -1.7, "Ga": -0.2}, "charges_of_unlike_sites_e": {"Y1": 1.64, "Y2": 1.71, "Ga1": -0.29, "Ga2": -0.12}, "mean_basin_volumes_Å3": {"Y": 15.2, "Ni": 16.7, "Pt": 24.2, "Ga": 17.7}}, "ground_state": {"method": "r²SCAN", "program": "our DFT code", "energy_above_hull_meV_per_atom": 19, "magnetic_order": "none"}, "run_times": {"this_property": ["Our DFT code, r²SCAN single point with Bader charges (8 atoms, 600 k-points): 51 s on 4 vCPUs (AMD EPYC)."]}}